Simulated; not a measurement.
{"formula": "Cd4TeSeS2", "space_group": "I-42m", "property": "lattice thermal conductivity", "of": {"temperature_K": 600}, "method": {"name": "the phonons' Boltzmann equation with three-phonon, four-phonon and isotope scattering, and wave-like tunnelling between branches, on forces from r²SCAN+rVV10", "program": "The DFT code, phono3py 4.13 and FourPhonon 1.3, with our own scripts for the force constants", "known_error": "In our tests near 300 K, some in PBEsol, crystals that were too anharmonic for this method or had imaginary modes came out at 0.3 to 4 times the measured value."}, "notes": ["Te and Se are ordered here on sites with like surroundings, over which a real sample may mix them at random. The conductivity is the ordered model's. Scattering by disorder is left out, so the disordered alloy's may be several times lower, above all where it mixes unlike masses.", "Wavevectors q are in the reciprocal axes of the conventional cell.", "The values leave out spin–orbit coupling.", "The remaining notes are on the crystal's structure and ground state.", "Without spin–orbit coupling, a narrow gap in r²SCAN+rVV10 of a compound of Sb, Te, Hg or Tl can be too wide as well as too narrow.", "With spin–orbit coupling a gap in r²SCAN+rVV10 is usually too narrow, so it needn't be nearer the real one than the gap without."], "caution": "Some of these results are doubtful; see the notes after them.", "values": {"conductivity_W_per_m_K": null}, "structure": {"cell": {"a": 6.09, "c": 12.104}, "sites": [["Cd", "8i", 0.2392, 0.2392, 0.3644], ["Te", "2a", 0, 0, 0], ["Se", "2b", 0, 0, 0.5], ["S", "4d", 0, 0.5, 0.25]], "relaxed_in": "r²SCAN+rVV10", "starting_structure": "a calculated one from the Alexandria database"}, "ground_state": {"method": "r²SCAN+rVV10", "program": "dft", "energy_above_hull_meV_per_atom": 24, "magnetic_order": "none"}, "notes_on_the_results": {"notes": ["The conductivity isn't settled, since in displacements as large as thermal motion's at 600 K the cubic forces are 33.8% of the harmonic ones, and we trust force constants of the lattice at rest only up to 30%. Its phonons' widths are on average 5.8% of their frequencies. The fitted force constants give no imaginary phonon.", "The solution itself came to 1.71 W/(m K), as a mean over directions. That and the figures below may be far off, and count as no values. In our tests, crystals that were too anharmonic mostly came out at 0.4 to 0.9 times their measured conductivities, but CuI at 4 times. The force constants were fitted to the forces in 140 randomly displaced supercells, with Born charges found by perturbation theory with r²SCAN.", "By direction, the solution came to 1.77 W/(m K) in the plane of a and b, and 1.59 along c.", "The heat capacity is 1.46 MJ/(m³ K). In displacements as large as classical thermal motion's, the cubic forces are 34% of the harmonic ones. The strongest bonds set that figure, which says little of a loosely held atom. Over all the modes, most of which carry little heat, the phonons' widths are on average 5.8% of their frequencies, and would be 2.9% without four-phonon scattering. Four-phonon collisions make 41% of the scattering of those that carry the heat.", "Half of the heat is carried by phonons below 24 cm⁻¹, and nine tenths below 75, in a spectrum that reaches 282 and whose widest gap runs from 199 to 242. Half is carried by free paths of over 48 nm, in modes that hold 0.59% of the heat capacity. Half is carried by phonons that are faster than 1.7 km/s, and half by those that live longer than 23 ps. These medians follow whichever modes still carry the heat, so more scattering can raise them.", "By frequency, in steps of 20 cm⁻¹ from zero, the shares of the heat are 44, 32, 10, 5, 3 and 3%, with 2% above 120. By branch, counted from the lowest at each wavevector, the first 6 carry 29, 28, 19, 1, 2 and 3%, and the other 18 together 18%.", "These are the 8 modes with the largest shares of the heat on this mesh of 1,210 wavevectors, each with its number of equivalent wavevectors, its frequency, speed and lifetime, and their joint share: branch 3 at q = (1/11, 0, 0), ×4, 18 cm⁻¹, 3.5 km/s, 66 ps, 5.5%; branch 3 at q = (0, 0, 1/5), ×2, 19 cm⁻¹, 3.4 km/s, 92 ps, 4.3%; branch 2 at q = (1/11, 0, 0), ×4, 9 cm⁻¹, 1.8 km/s, 170 ps, 3.6%; branch 1 at q = (1/11, 0, 0), ×4, 8 cm⁻¹, 1.7 km/s, 170 ps, 3.3%; branch 3 at q = (1/11, 0, 1/5), ×8, 27 cm⁻¹, 3.5 km/s, 21 ps, 3.2%; branch 2 at q = (1/11, 0, 1/5), ×8, 16 cm⁻¹, 2.0 km/s, 62 ps, 3.1%; branch 1 at q = (2/11, 1/11, 1/5), ×16, 18 cm⁻¹, 1.8 km/s, 43 ps, 2.7%; branch 2 at q = (2/11, 1/11, 1/5), ×16, 19 cm⁻¹, 1.9 km/s, 40 ps, 2.6%. The modes nearest Γ also stand for the longer waves that the mesh misses, so their shares, and those of the lowest frequencies, depend on the mesh. The four-phonon rates are sampled at random, so the lifetime and share of a mode that is scattered mostly that way can be far off.", "It would be 89% higher without four-phonon scattering, the same with one isotope of each element, and 1% lower by relaxation times, which treat every collision as resisting the flow. The rise without four-phonon scattering is more than those collisions' share suggests, partly since it rests on modes with little other scattering, which are sampled coarsely. Tunnelling between modes gives 8% of it, or 0.13 W/(m K), which is left out of the shares of the heat above. Our own correction for the longest sound waves, which phono3py's mesh samples poorly, gives 13% of the conductivity. In grains of 100 nm, whose walls scatter every phonon, it is 1.13 W/(m K), or 66% as much. Of the heat in those grains, tunnelling aside, half is carried below 31 cm⁻¹ and nine tenths below 94, and the lowest three branches carry 63%. With the bulk crystal's tunnelling, the conductivity within such a grain is 1.20 W/(m K) along a, 1.20 along b and 0.98 along c. Tunnelling isn't calculated again for the mean values without four-phonon scattering, with one isotope of each element and in grains, but is held at 0.13 W/(m K).", "By the fitted force constants, the lowest optical mode at Γ is 43 cm⁻¹, moving the atoms mostly perpendicular to c, with 77% of its kinetic energy on Cd and 13% on Te; and the lowest mode of the waves that double the cell, at q = (1/2, 1/2, 0), is 30 cm⁻¹, moving the atoms mostly perpendicular to c, with 56% of its kinetic energy on Cd, 29% on Te and 15% on Se. Under 40 cm⁻¹ the fit can be off by tens of cm⁻¹, and can hide a weak instability.", "At 600 K its phonons are strongly damped. Heat then also shifts their frequencies, which is left out, and can change the value by a third or more.", "A separate calculation of its harmonic spectrum, by frozen waves, found no imaginary mode at its own wavevectors."]}, "run_times": {"this_property": ["Drawing of randomly displaced supercells: 1 s on 4 vCPUs (Intel Xeon).", "r²SCAN+rVV10 single point, 128 runs: from 9 s (24 atoms, 12 k-points) to 33 s (40 atoms, 12 k-points) on 16 vCPUs (AMD EPYC), summing to 33 min.", "r²SCAN+rVV10 single point, 16 runs (24 atoms, 9 k-points): 21 to 28 s each on 4 vCPUs (AMD EPYC), summing to 6.8 min.", "r²SCAN DFPT permittivity and Born charges with their ground state (8 atoms, 5×5×5 k-mesh, 8×8×8 k-mesh for the density and further k-points of its own for the field's response): 65 s on 16 vCPUs (AMD EPYC).", "phono3py and FourPhonon, phonon Boltzmann transport with three-phonon scattering and randomly sampled four-phonon processes, after a fit of force constants to given forces (8 atoms, 1,210 three-phonon q-points): 2.2 min on 16 vCPUs (AMD EPYC).", "Together these used 10 vCPU-hours."]}}